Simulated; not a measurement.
{"material": "NbB₂ on ZnO(10-10)", "family": "contacts to zinc oxide and gallium oxide", "design": {"semiconductor": "ZnO", "face": "(10-10)", "contact": "NbB2"}, "name": "NbB₂ on ZnO(10-10)", "semiconductor": "ZnO", "semiconductor_face": "(10-10)", "contact": "NbB2", "contact_structure": "AlB₂ type", "contact_space_group": "P6/mmm", "spin": "none, so any magnetic order is left out", "terminating_element": null, "segregated_element": null, "method": "Periodic cells of alternating semiconductor and contact, each with two interfaces and its own orientation of the contact, which takes the strain. The learned potential PET-MAD chose each cell's endings and arrangement. Our DFT code then relaxed all but the semiconductor's middle in r²SCAN (PAW, 480 eV). A barrier joins r²SCAN's Fermi level to the bulk's HSE06 band edges through the electrostatic potential in that middle, with spin–orbit coupling in the valence edge. It and the interface energy are means of the cell's two interfaces. The interface energy is against the bulk semiconductor and the strained contact, whose strain energy is the learned potential's, at the chemical potentials given, which are in the middle of any range that is left free, and against the pure element for any added atoms. That with no reservoir has each cell at the potentials that favour it least, of those that the two crystals allow. A relaxation has settled once its forces are under 0.12 eV/Å and the next step promises under 0.03 eV, or once they are under 0.35 eV/Å and two steps have gained under 0.03 eV.", "check_against_measurements": {"summary": "This method failed its comparison with measurements on such contacts. Against published electron barriers of 28 contacts on ZnO and β-Ga₂O₃, it was 0.57 eV off (root mean square), and 0.28 eV too low on average. The difference between two contacts was 0.75 eV off, which is worse than the 0.25 eV of predicting none, as it makes barriers vary with the metal far more than measured ones do. Compounds and interface energies are unchecked. That comparison came before the search was made to favour stoichiometric faces, and a rerun of most of its cases was still worse than predicting none. The calculated gaps of ZnO and β-Ga₂O₃ are only 2.50 and 4.19 eV, against a measured 3.35 (as quoted in Allen's thesis, University of Canterbury, 2008) and 4.88 (as quoted by Mock et al., Physical Review B 96, 245205, 2017), so hole barriers are probably too low. So these values are this method's, and aren't known to be a real contact's.", "properties": {}}, "notes": ["every interface is clean and at 0 K; the search lets the outer 3 to 4 Å of each crystal mix, which for a reactive metal can take up most or all of the contact, as that may be only 11 Å thick", "the search is short and can miss the lowest arrangement, and the barriers have no image lowering or band bending", "the k-mesh is shifted to leave out the zone's centre, so states at a band's very edge aren't sampled; a negative barrier means that the Fermi level lies in the band, and its size is rough", "VASP supplied the band edges' small steps from the k-mesh to the true extrema, and the spin–orbit shift", "in choosing the cells, any more or less O than a stoichiometric face has was priced at whichever end of the semiconductor's range of chemical potentials favours it least"], "caution": "Some of these results are doubtful; see the notes after them.", "electron_barrier_eV": 0.02, "hole_barrier_eV": 2.48, "hse06_band_gap_eV": 2.5, "interface_energy_J_per_m2": 0.26, "interface_energy_with_no_reservoir_J_per_m2": 2.1, "values_are": "means over the cells", "cells_without_a_result": 0, "barrier_standard_error_eV": 0.19, "barrier_standard_error_is": "from the 0.27 eV by which such a contact's cells usually scatter", "chemical_potentials_against_the_elements_eV": {"Zn": -1.64, "O": -1.64, "Nb": -1.13, "B": -0.57}, "cells": [{"contact_face": "(0001)", "contact_strains_percent": [4.4, -2.7], "area_angstrom2": 33.8, "formula": "B32Nb20O34Zn30", "electron_barrier_eV": 0.02, "hole_barrier_eV": 2.48, "interface_energy_J_per_m2": -0.69, "rough_electron_barriers_at_the_semiconductors_upper_and_lower_faces_from_the_field_in_its_middle_eV": [-0.1, 0.14], "k_mesh": [6, 6, 1], "largest_force_eV_per_angstrom": 0.158, "relaxation_settled": true, "thickest_mixed_layer_angstrom": 0.0, "contact_atoms": 52, "contact_atoms_over_3.6_angstrom_from_the_semiconductors": 28, "structure_from_the_learned_potential": {"lattice_angstrom": [[3.239, 5.226, 0.0], [-3.239, 5.226, 0.0], [1.622, -2.572, 37.513]], "species": ["B", "B", "B", "B", "B", "B", "B", "B", "Nb", "Nb", "Nb", "Nb", "O", "O", "O", "Zn", "Zn", "Zn", "O", "O", "Zn", "O", "O", "Zn", "O", "Zn", "Zn", "O", "O", "O", "Zn", "Zn", "Zn", "O", "Zn", "O", "Zn", "O", "Zn", "O", "Zn", "O", "Zn", "O", "Zn", "O", "Zn", "O", "Zn", "O", "Zn", "O", "Zn", "O", "Zn", "O", "Zn", "O", "Zn", "O", "Zn", "O", "Zn", "O", "Zn", "O", "O", "Zn", "O", "O", "Zn", "Zn", "Zn", "O", "O", "O", "Nb", "Nb", "Nb", "Nb", "B", "B", "B", "B", "B", "B", "B", "B", "Nb", "Nb", "Nb", "Nb", "B", "B", "B", "B", "B", "B", "B", "B", "Nb", "Nb", "Nb", "Nb", "B", "B", "B", "B", "B", "B", "B", "B", "Nb", "Nb", "Nb", "Nb"], "cartesian_positions_angstrom": [[-0.003, 2.666, -15.17], [-0.003, 4.42, -15.154], [-1.626, 7.03, -15.152], [-1.633, 5.289, -15.151], [1.618, 7.03, -15.151], [1.627, 5.29, -15.15], [-0.003, 9.644, -15.143], [-0.003, 7.905, -15.111], [1.56, 3.57, -13.572], [-1.565, 3.571, -13.571], [-0.003, 6.159, -13.561], [-0.002, 0.956, -13.514], [-0.004, 2.737, -12.406], [-1.596, 5.339, -12.299], [1.586, 5.339, -12.298], [-0.001, 8.052, -11.478], [-1.63, 5.138, -10.282], [1.626, 5.14, -10.282], [-1.791, 3.17, -10.15], [1.787, 3.171, -10.149], [-0.003, 2.592, -9.532], [-0.002, 0.616, -9.424], [-0.003, 5.753, -9.381], [-0.003, 7.68, -8.973], [-0.001, 3.164, -7.562], [-0.001, 10.49, -7.503], [-0.002, 5.126, -7.451], [-0.001, 8.517, -7.289], [1.605, 5.844, -6.568], [-1.608, 5.844, -6.568], [-1.668, 7.824, -6.5], [1.667, 7.824, -6.501], [1.62, 5.235, -4.668], [1.61, 3.255, -4.662], [-1.621, 5.235, -4.668], [-1.61, 3.255, -4.663], [0.0, 2.62, -3.74], [0.0, 0.64, -3.74], [0.0, 7.846, -3.74], [0.0, 5.866, -3.74], [0.0, 0.008, -1.87], [0.0, 8.479, -1.87], [0.0, 5.233, -1.87], [0.0, 3.253, -1.87], [1.619, 2.62, -0.935], [-1.619, 5.866, -0.935], [-1.619, 2.62, -0.935], [1.619, 5.866, -0.935], [-1.619, 5.233, 0.935], [-1.619, 3.253, 0.935], [1.619, 5.233, 0.935], [1.619, 3.253, 0.935], [0.0, 7.846, 1.87], [0.0, 5.866, 1.87], [0.0, 2.62, 1.87], [0.0, 0.64, 1.87], [0.0, 5.233, 3.74], [0.0, 3.253, 3.74], [0.0, 0.008, 3.74], [0.0, 8.479, 3.74], [-1.62, 2.531, 4.629], [1.619, 5.796, 4.759], [1.62, 2.712, 4.714], [-1.62, 5.959, 4.536], [-1.618, 5.093, 6.209], [1.622, 3.276, 6.632], [-1.618, 3.162, 6.568], [1.62, 5.254, 6.735], [0.168, 0.599, 7.366], [-0.167, 5.82, 7.367], [-0.007, 7.789, 7.49], [0.012, 2.568, 7.489], [-1.62, 5.487, 8.7], [-0.025, 2.766, 9.508], [0.027, 7.992, 9.508], [1.62, 5.39, 9.62], [1.619, 3.608, 10.725], [-1.62, 3.581, 10.773], [0.061, 6.226, 10.785], [-0.06, 0.998, 10.786], [-1.619, 5.332, 12.326], [-1.619, 7.071, 12.358], [0.003, 4.457, 12.366], [0.011, 2.717, 12.365], [-0.011, 7.943, 12.366], [-0.002, 9.682, 12.368], [1.62, 7.073, 12.372], [1.619, 5.318, 12.386], [1.62, 3.582, 14.026], [-0.002, 6.198, 14.021], [0.004, 0.972, 14.021], [-1.619, 3.589, 14.013], [0.001, 7.938, 15.693], [1.619, 5.326, 15.692], [-1.62, 5.325, 15.692], [-0.002, 2.713, 15.693], [0.002, 9.681, 15.697], [1.619, 7.069, 15.693], [-1.62, 7.066, 15.7], [-0.002, 4.456, 15.697], [1.619, 3.586, 17.36], [0.0, 6.198, 17.364], [0.0, 0.973, 17.364], [-1.619, 3.586, 17.366], [-0.002, 7.938, 19.035], [1.619, 5.326, 19.036], [-1.62, 5.327, 19.036], [0.001, 2.713, 19.035], [-0.002, 9.682, 19.032], [1.619, 7.067, 19.029], [-1.62, 7.069, 19.036], [0.001, 4.456, 19.032], [1.619, 3.59, 20.713], [0.003, 6.198, 20.705], [-0.003, 0.973, 20.705], [-1.62, 3.583, 20.7]]}, "structure_relaxed_in_r2scan": {"lattice_angstrom": [[3.239, 5.226, 0.0], [-3.239, 5.226, 0.0], [1.622, -2.601, 37.444]], "species": ["B", "B", "B", "B", "B", "B", "B", "B", "Nb", "Nb", "Nb", "Nb", "O", "O", "O", "Zn", "Zn", "Zn", "O", "O", "Zn", "O", "O", "Zn", "O", "Zn", "Zn", "O", "O", "O", "Zn", "Zn", "Zn", "O", "Zn", "O", "Zn", "O", "Zn", "O", "Zn", "O", "Zn", "O", "Zn", "O", "Zn", "O", "Zn", "O", "Zn", "O", "Zn", "O", "Zn", "O", "Zn", "O", "Zn", "O", "Zn", "O", "Zn", "O", "Zn", "O", "O", "Zn", "O", "O", "Zn", "Zn", "Zn", "O", "O", "O", "Nb", "Nb", "Nb", "Nb", "B", "B", "B", "B", "B", "B", "B", "B", "Nb", "Nb", "Nb", "Nb", "B", "B", "B", "B", "B", "B", "B", "B", "Nb", "Nb", "Nb", "Nb", "B", "B", "B", "B", "B", "B", "B", "B", "Nb", "Nb", "Nb", "Nb"], "cartesian_positions_angstrom": [[-0.002, 2.703, -15.156], [-0.002, 4.466, -15.139], [-1.626, 7.068, -15.138], [-1.645, 5.332, -15.136], [1.622, 7.068, -15.138], [1.641, 5.332, -15.136], [-0.002, 9.682, -15.152], [-0.002, 7.935, -15.067], [1.54, 3.617, -13.588], [-1.544, 3.617, -13.588], [-0.003, 6.143, -13.555], [-0.002, 0.981, -13.545], [-0.002, 2.757, -12.397], [-1.604, 5.388, -12.28], [1.599, 5.388, -12.28], [-0.002, 8.057, -11.5], [-1.632, 5.146, -10.29], [1.629, 5.146, -10.29], [-1.801, 3.186, -10.124], [1.798, 3.186, -10.124], [-0.002, 2.608, -9.587], [-0.002, 0.635, -9.419], [-0.002, 5.757, -9.37], [-0.002, 7.69, -8.966], [-0.001, 3.162, -7.549], [-0.001, 10.498, -7.523], [-0.001, 5.116, -7.47], [-0.001, 8.529, -7.266], [1.602, 5.846, -6.566], [-1.604, 5.846, -6.566], [-1.668, 7.826, -6.507], [1.667, 7.826, -6.507], [1.621, 5.233, -4.681], [1.609, 3.255, -4.652], [-1.621, 5.233, -4.681], [-1.61, 3.255, -4.652], [0.0, 2.62, -3.74], [0.0, 0.64, -3.74], [0.0, 7.846, -3.74], [0.0, 5.866, -3.74], [0.0, 0.008, -1.87], [0.0, 8.479, -1.87], [0.0, 5.233, -1.87], [0.0, 3.253, -1.87], [1.619, 2.62, -0.935], [-1.619, 5.866, -0.935], [-1.619, 2.62, -0.935], [1.619, 5.866, -0.935], [-1.619, 5.233, 0.935], [-1.619, 3.253, 0.935], [1.619, 5.233, 0.935], [1.619, 3.253, 0.935], [0.0, 7.846, 1.87], [0.0, 5.866, 1.87], [0.0, 2.62, 1.87], [0.0, 0.64, 1.87], [0.0, 5.233, 3.74], [0.0, 3.253, 3.74], [0.0, 0.008, 3.74], [0.0, 8.479, 3.74], [-1.619, 2.517, 4.644], [1.619, 5.788, 4.746], [1.619, 2.712, 4.731], [-1.619, 5.962, 4.518], [-1.619, 5.091, 6.205], [1.619, 3.278, 6.631], [-1.619, 3.154, 6.557], [1.62, 5.254, 6.785], [0.177, 0.596, 7.347], [-0.177, 5.822, 7.347], [-0.01, 7.784, 7.5], [0.01, 2.558, 7.5], [-1.619, 5.475, 8.726], [-0.02, 2.795, 9.494], [0.02, 8.02, 9.494], [1.62, 5.388, 9.617], [1.62, 3.612, 10.762], [-1.619, 3.548, 10.772], [0.078, 6.248, 10.806], [-0.078, 1.022, 10.806], [-1.619, 5.34, 12.285], [-1.619, 7.086, 12.37], [0.005, 4.472, 12.356], [0.024, 2.737, 12.354], [-0.024, 7.962, 12.354], [-0.005, 9.698, 12.356], [1.62, 7.096, 12.357], [1.62, 5.332, 12.375], [1.619, 3.612, 14.004], [-0.009, 6.232, 13.984], [0.009, 1.007, 13.984], [-1.619, 3.619, 13.978], [0.011, 7.955, 15.661], [1.62, 5.345, 15.68], [-1.619, 5.342, 15.651], [-0.011, 2.729, 15.661], [-0.002, 9.712, 15.674], [1.62, 7.095, 15.658], [-1.619, 7.099, 15.685], [0.002, 4.486, 15.674], [1.62, 3.608, 17.331], [0.0, 6.222, 17.332], [-0.0, 0.997, 17.332], [-1.619, 3.609, 17.333], [-0.011, 7.953, 19.003], [1.62, 5.34, 19.013], [-1.619, 5.344, 18.984], [0.011, 2.728, 19.003], [0.002, 9.71, 18.99], [1.62, 7.097, 18.98], [-1.619, 7.094, 19.007], [-0.002, 4.484, 18.99], [1.62, 3.615, 20.686], [0.009, 6.228, 20.679], [-0.009, 1.003, 20.679], [-1.619, 3.608, 20.659]]}}, {"contact_face": "(11-20)", "contact_strains_percent": [-2.5, -2.7], "area_angstrom2": 33.8, "formula": "B24Nb16O34Zn34", "electron_barrier_eV": 0.02, "hole_barrier_eV": 2.48, "interface_energy_J_per_m2": 1.21, "rough_electron_barriers_at_the_semiconductors_upper_and_lower_faces_from_the_field_in_its_middle_eV": [0.12, -0.07], "k_mesh": [6, 6, 1], "largest_force_eV_per_angstrom": 0.066, "relaxation_settled": true, "thickest_mixed_layer_angstrom": 0.0, "contact_atoms": 40, "contact_atoms_over_3.6_angstrom_from_the_semiconductors": 28, "structure_from_the_learned_potential": {"lattice_angstrom": [[3.239, 5.226, 0.0], [-3.239, 5.226, 0.0], [1.636, 2.417, 36.102]], "species": ["Nb", "Nb", "B", "B", "B", "B", "B", "B", "B", "B", "Nb", "Nb", "Nb", "Nb", "Zn", "Zn", "O", "O", "O", "O", "Zn", "Zn", "Zn", "Zn", "O", "O", "O", "O", "Zn", "Zn", "O", "O", "Zn", "Zn", "Zn", "O", "Zn", "O", "Zn", "O", "Zn", "O", "Zn", "O", "Zn", "O", "Zn", "O", "Zn", "O", "Zn", "O", "Zn", "O", "Zn", "O", "Zn", "O", "Zn", "O", "Zn", "O", "Zn", "O", "Zn", "O", "Zn", "Zn", "O", "O", "O", "O", "Zn", "Zn", "Zn", "Zn", "O", "O", "O", "O", "Zn", "Zn", "Nb", "Nb", "B", "B", "B", "B", "Nb", "Nb", "B", "B", "B", "B", "Nb", "Nb", "Nb", "Nb", "B", "B", "B", "B", "Nb", "Nb", "B", "B", "B", "B"], "cartesian_positions_angstrom": [[-0.008, 0.453, -16.307], [-0.008, 5.679, -16.307], [-1.629, 3.93, -16.276], [1.61, 3.93, -16.276], [1.61, 7.429, -16.274], [-1.629, 7.429, -16.274], [-1.629, 6.543, -14.752], [1.61, 6.543, -14.752], [-1.629, 4.813, -14.755], [1.61, 4.813, -14.755], [-0.007, 3.069, -14.698], [-0.007, 8.295, -14.698], [-0.007, 5.681, -13.257], [-0.007, 0.455, -13.257], [1.62, 2.876, -12.313], [-1.622, 2.875, -12.313], [1.614, 5.846, -11.965], [-1.625, 5.846, -11.965], [1.616, 3.21, -10.352], [-1.622, 3.21, -10.352], [1.616, 5.163, -10.103], [-1.623, 5.163, -10.102], [-0.004, 2.579, -9.384], [-0.004, 7.804, -9.383], [-0.004, 5.834, -9.276], [-0.004, 0.609, -9.276], [-0.001, 3.22, -7.521], [-0.001, 8.445, -7.521], [-0.002, 5.195, -7.391], [-0.002, 10.421, -7.391], [-1.621, 5.848, -6.517], [1.618, 5.848, -6.517], [-1.62, 7.827, -6.55], [1.618, 7.827, -6.55], [1.619, 5.222, -4.638], [1.62, 3.243, -4.694], [-1.62, 5.222, -4.638], [-1.619, 3.243, -4.694], [0.0, 2.62, -3.74], [0.0, 0.64, -3.74], [0.0, 7.846, -3.74], [0.0, 5.866, -3.74], [0.0, 0.008, -1.87], [0.0, 8.479, -1.87], [0.0, 5.233, -1.87], [0.0, 3.253, -1.87], [1.619, 2.62, -0.935], [-1.619, 5.866, -0.935], [-1.619, 2.62, -0.935], [1.619, 5.866, -0.935], [-1.619, 5.233, 0.935], [-1.619, 3.253, 0.935], [1.619, 5.233, 0.935], [1.619, 3.253, 0.935], [0.0, 7.846, 1.87], [0.0, 5.866, 1.87], [0.0, 2.62, 1.87], [0.0, 0.64, 1.87], [0.0, 5.233, 3.74], [0.0, 3.253, 3.74], [0.0, 0.008, 3.74], [0.0, 8.479, 3.74], [-1.619, 2.625, 4.67], [1.619, 5.87, 4.662], [1.62, 2.625, 4.67], [-1.62, 5.87, 4.662], [-1.619, 5.204, 6.488], [1.62, 5.204, 6.488], [-1.617, 3.228, 6.572], [1.622, 3.228, 6.572], [0.0, 5.846, 7.425], [0.0, 0.62, 7.425], [0.002, 7.823, 7.507], [0.002, 2.598, 7.507], [0.002, 5.14, 9.2], [0.002, 10.366, 9.2], [0.005, 8.426, 9.409], [0.005, 3.2, 9.409], [-1.618, 5.834, 10.151], [1.621, 5.834, 10.151], [1.626, 2.778, 10.564], [-1.613, 2.778, 10.564], [-1.61, 5.513, 12.084], [1.626, 5.513, 12.084], [0.007, 9.829, 13.502], [0.008, 1.132, 13.508], [0.007, 4.603, 13.504], [0.008, 6.358, 13.509], [1.627, 2.871, 13.525], [-1.612, 2.871, 13.525], [0.007, 8.961, 15.076], [0.007, 3.735, 15.076], [0.007, 2.004, 15.075], [0.007, 7.23, 15.076], [1.628, 5.482, 15.117], [-1.611, 5.482, 15.117], [1.628, 2.871, 16.65], [-1.611, 2.871, 16.65], [0.007, 9.837, 16.668], [0.007, 4.612, 16.668], [0.007, 1.127, 16.668], [0.007, 6.353, 16.668], [-1.611, 5.485, 18.249], [1.628, 5.485, 18.249], [0.007, 7.225, 18.232], [0.007, 1.999, 18.232], [0.007, 8.966, 18.234], [0.007, 3.741, 18.234]]}, "structure_relaxed_in_r2scan": {"lattice_angstrom": [[3.239, 5.226, 0.0], [-3.239, 5.226, 0.0], [1.631, 2.417, 36.087]], "species": ["Nb", "Nb", "B", "B", "B", "B", "B", "B", "B", "B", "Nb", "Nb", "Nb", "Nb", "Zn", "Zn", "O", "O", "O", "O", "Zn", "Zn", "Zn", "Zn", "O", "O", "O", "O", "Zn", "Zn", "O", "O", "Zn", "Zn", "Zn", "O", "Zn", "O", "Zn", "O", "Zn", "O", "Zn", "O", "Zn", "O", "Zn", "O", "Zn", "O", "Zn", "O", "Zn", "O", "Zn", "O", "Zn", "O", "Zn", "O", "Zn", "O", "Zn", "O", "Zn", "O", "Zn", "Zn", "O", "O", "O", "O", "Zn", "Zn", "Zn", "Zn", "O", "O", "O", "O", "Zn", "Zn", "Nb", "Nb", "B", "B", "B", "B", "Nb", "Nb", "B", "B", "B", "B", "Nb", "Nb", "Nb", "Nb", "B", "B", "B", "B", "Nb", "Nb", "B", "B", "B", "B"], "cartesian_positions_angstrom": [[-0.005, 0.466, -16.33], [-0.005, 5.692, -16.33], [-1.625, 3.937, -16.296], [1.614, 3.937, -16.296], [1.614, 7.453, -16.292], [-1.625, 7.453, -16.292], [-1.625, 6.563, -14.758], [1.614, 6.563, -14.758], [-1.625, 4.821, -14.756], [1.614, 4.821, -14.756], [-0.005, 3.079, -14.746], [-0.005, 8.305, -14.746], [-0.005, 5.707, -13.278], [-0.005, 0.482, -13.278], [1.617, 2.862, -12.324], [-1.622, 2.862, -12.324], [1.614, 5.882, -11.939], [-1.625, 5.882, -11.939], [1.616, 3.231, -10.349], [-1.622, 3.231, -10.349], [1.616, 5.182, -10.117], [-1.623, 5.182, -10.117], [-0.003, 2.597, -9.401], [-0.003, 7.822, -9.401], [-0.003, 5.854, -9.265], [-0.003, 0.628, -9.265], [-0.002, 3.229, -7.512], [-0.002, 8.454, -7.512], [-0.002, 5.204, -7.407], [-0.002, 10.43, -7.407], [-1.621, 5.854, -6.512], [1.618, 5.854, -6.512], [-1.621, 7.832, -6.558], [1.618, 7.832, -6.558], [1.619, 5.222, -4.647], [1.619, 3.243, -4.688], [-1.619, 5.222, -4.647], [-1.619, 3.243, -4.688], [0.0, 2.62, -3.74], [0.0, 0.64, -3.74], [0.0, 7.846, -3.74], [0.0, 5.866, -3.74], [0.0, 0.008, -1.87], [0.0, 8.479, -1.87], [0.0, 5.233, -1.87], [0.0, 3.253, -1.87], [1.619, 2.62, -0.935], [-1.619, 5.866, -0.935], [-1.619, 2.62, -0.935], [1.619, 5.866, -0.935], [-1.619, 5.233, 0.935], [-1.619, 3.253, 0.935], [1.619, 5.233, 0.935], [1.619, 3.253, 0.935], [0.0, 7.846, 1.87], [0.0, 5.866, 1.87], [0.0, 2.62, 1.87], [0.0, 0.64, 1.87], [0.0, 5.233, 3.74], [0.0, 3.253, 3.74], [0.0, 0.008, 3.74], [0.0, 8.479, 3.74], [-1.619, 2.623, 4.69], [1.62, 5.868, 4.654], [1.619, 2.623, 4.69], [-1.619, 5.868, 4.654], [-1.618, 5.204, 6.5], [1.621, 5.204, 6.5], [-1.618, 3.228, 6.573], [1.621, 3.228, 6.573], [0.002, 5.848, 7.418], [0.002, 0.622, 7.418], [0.002, 7.824, 7.539], [0.002, 2.599, 7.539], [0.003, 5.163, 9.228], [0.003, 10.388, 9.228], [0.004, 8.44, 9.409], [0.004, 3.215, 9.409], [-1.616, 5.864, 10.122], [1.623, 5.864, 10.122], [1.623, 2.776, 10.563], [-1.616, 2.776, 10.563], [-1.614, 5.527, 12.094], [1.624, 5.527, 12.094], [0.006, 9.86, 13.505], [0.006, 1.133, 13.506], [0.006, 4.634, 13.506], [0.006, 6.359, 13.506], [1.625, 2.887, 13.488], [-1.614, 2.887, 13.488], [0.006, 8.97, 15.064], [0.006, 3.745, 15.064], [0.006, 2.028, 15.062], [0.006, 7.253, 15.062], [1.625, 5.497, 15.079], [-1.614, 5.497, 15.079], [1.625, 2.884, 16.629], [-1.614, 2.884, 16.629], [0.006, 9.854, 16.643], [0.006, 4.628, 16.643], [0.006, 1.14, 16.643], [0.006, 6.366, 16.643], [-1.614, 5.495, 18.21], [1.625, 5.495, 18.21], [0.006, 7.235, 18.212], [0.006, 2.01, 18.212], [0.006, 8.984, 18.21], [0.006, 3.758, 18.21]]}}], "notes_on_the_results": {"notes": ["in cell 1 the two interfaces together hold much more O than the semiconductor's formula gives, as the search could add and remove atoms; a real contact with less O to draw on could have another barrier", "at electron barriers under 0.37 eV the Fermi level is inside r²SCAN's own conduction band, whose electrons may hold the barrier up", "a negative interface energy may mean that the two crystals gain by reacting, or may come from where a free chemical potential was put in its range. The barrier is that of the arrangements found, and another search could give a different one", "the search could add or remove atoms at the chemical potentials given, as if from a reservoir, and the interface energy includes what that gained; had the two crystals been their only source, with pure elements left over, the same cells would give 2.10 J/m², or less if those elements reacted in turn"]}, "run_times": ["structure search with the learned potential PET-MAD, 2 runs (108 to 116 atoms): 341 to 500 s each on 16 vCPUs (AMD EPYC, Intel Xeon).", "r²SCAN relaxation in our DFT code, 2 runs (108 to 116 atoms): 56 to 194 s each on 16 vCPUs (AMD EPYC, Intel Xeon).", "r²SCAN single point in our DFT code (116 atoms): 567 s on 16 vCPUs (Intel Xeon).", "r²SCAN single point in our DFT code (108 atoms): 137 s on 16 vCPUs (Intel Xeon)."]}